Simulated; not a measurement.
{"formula": "WS2", "space_group": "P-6m2", "property": "orbital make-up of the electronic states", "method": {"name": "r²SCAN+rVV10, with Löwdin's projections of the states", "program": "our DFT code", "known_error": "In our tests on 61 crystals, our DFT code and VASP agreed within 0.05 eV on a centre and 1 point on a share nine times in ten, but another choice of orbitals often changes a share by 10 to 60% of itself, and typically moves a centre by 0.1 eV, or by 0.3 for an early metal's d and 0.7 for a metal's p."}, "notes": ["Our DFT code projects the states on free atoms' orbitals, made orthogonal by Löwdin's method, and our own script averages over energy, so counts and shares are approximate.", "A shell's centre is the mean energy of the middle 80% of its filled states, over all its element's atoms, and its marks are the means around their 10% and 90% points. Its count includes its share of the bonds, so a formally empty shell has one too.", "Energies are from the valence-band top, and states are counted down to −17 eV. A shell may have gaps between its marks, so its centre is a mean and needn't be a level. Weight in a distant band can pull a mark far out, and the centre too.", "The shares of the highest filled and the lowest empty state are means over any states that are degenerate with them. Those within 0.3 eV can differ, since a flatter band nearby can outweigh that state.", "The rest of the states lies in shells that aren't named, such as most elements' outer s, or in no orbital, as between the atoms. Most metals' empty p shells aren't projected on, so their neighbours' counts and shares take in part of that weight.", "These states are calculated without spin–orbit coupling, which would split W 5d.", "The remaining notes are on the crystal's structure and ground state.", "The gap in r²SCAN+rVV10 is typically 20 to 30% too narrow, by our tests.", "With spin–orbit coupling a gap in r²SCAN+rVV10 is usually too narrow, so it needn't be nearer the real one than the gap without."], "structure": {"cell": {"a": 3.168, "c": 6.833}, "sites": [["W", "1a", 0, 0, 0], ["S", "2h", "1/3", "2/3", 0.2288]], "relaxed_in": "r²SCAN+rVV10", "starting_structure": "a calculated one from the Alexandria database"}, "values": {"filled_shells": {"W 5d": {"electrons_per_atom": 4.9, "centre_eV": -3.74, "lower_mark_eV": null, "upper_mark_eV": -1.0}, "S 3p": {"electrons_per_atom": 4.3, "centre_eV": -3.96, "lower_mark_eV": -6.5, "upper_mark_eV": -1.8}}, "shares_within_0.3_eV_of_the_valence_band_top_percent": {"W 5d": 62, "S 3p": 32, "the rest": 6}, "shares_within_0.3_eV_of_the_conduction_band_bottom_percent": {"W 5d": 58, "S 3p": 32, "the rest": 10}, "shares_of_the_highest_filled_state_percent": {"W 5d": 62, "S 3p": 32, "the rest": 5}, "shares_of_the_lowest_empty_state_percent": {"W 5d": 50, "S 3p": 41, "the rest": 9}}, "ground_state": {"method": "r²SCAN+rVV10", "program": "our DFT code", "energy_above_hull_meV_per_atom": 24, "magnetic_order": "none"}, "notes_on_the_results": {"notes": ["Part of W 5d lies far down, among the s bands, which pull its lower mark down to −9.4 eV, so that isn't given as a value.", "The remaining notes are on the crystal's structure and ground state.", "The crystal lies 24 meV per atom above another structure of this formula, a measured one (COD 9012191) in space group P6_3/mmc."]}, "run_times": {"this_property": ["Our DFT code, r²SCAN+rVV10 single point with density of states (3 atoms, 324 k-points, 3,200-point k-mesh for the density of states): 11 s on 4 vCPUs (AMD EPYC)."]}}